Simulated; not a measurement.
{"material": "amorphous SiO₂/largely crystalline HfO₂ with an oxide layer of 75% Sc and 25% Y", "family": "dipole layers between amorphous silica and largely crystalline hafnia", "design": {"dopant": "Y", "codopant": "Sc", "share": 75}, "added_cations_1e14_per_cm2": {"Sc": 5.44, "Y": 1.81}, "method": "Learned potentials made this structure. NEP89 quenched the two films, and PET-MAD relaxed them, and then, with every mass set to 25 u, melted the middle of the stack at 5000 K, held it at 3200 K for 4.5 ps, cooled it to 1400 K in 9 ps and then to 100 K, and relaxed it. r²SCAN at 500 eV (PAW, Γ point, dipole correction) then relaxed it for up to 12 steps, towards 0.12 eV/Å. Atoms tagged 0 stayed where the potentials put them, and those tagged 2 moved as one body. The undoped stacks' and crystalline oxides' values were calculated beforehand in the DFT code, with the same PAW files. A threshold shift is the vacuum step of a blank, which is the same stack with a layer of HfO₂, less this stack's.", "check_against_measurements": "This method missed its check: for six elements, differences between mean shifts were 0.32 V off, where 0.25 was allowed and predicting no change gives 0.44. That supports a large change's direction, and not its size. The other quantities are unchecked. Measured with Sc alone, in other stacks: −0.05 V for a whole film of its oxide, with fixed charge taken out (Adachi et al., ECS Transactions 11(4), 157, 2007). Measured with Y alone, in other stacks: −0.14 V for 0.1 nm of its oxide, and −0.22 V for 0.7 nm (Zheng et al., IEEE Transactions on Electron Devices, 2022).", "limits": "There is no silicon channel, gate metal or fixed charge, and the layer was put at the interface by hand. The potentials have no explicit long-range electrostatics. PET-MAD's energies favour large dipoles more than r²SCAN's do, so it probably exaggerates differences between layers. The slab's free faces can set its gap. The melt's height is fixed by an assumed volume for each oxide, which the added thickness mostly repeats.", "note": "This is one small glass. Its step scatters from glass to glass by 0.6 to 1.2 V, depending on the layer, so only the mean of many is a prediction. A state's shares are as the DFT code divides it among the atoms, and another division would give other shares.", "zero_of_the_shifts": "The blank only adds HfO₂ to HfO₂, which should shift nothing, yet its vacuum step lies 0.26 ± 0.05 V from that of the stack with no layer, for an unknown cause. So the zero of these shifts is unsure by about that much, and those from the blank were mostly more negative than the measured ones. This layer's mean shift is negative from the blank and positive from the stack with no layer, so the calculation doesn't show which way it moves a threshold.", "threshold_shift_of_all_cells_V": {"mean": -0.136, "standard_error": 0.066, "cells": 128, "mean_from_the_stack_with_no_layer": 0.129}, "r2SCAN": {"vacuum_step_hafnia_less_silica_eV": -0.621, "slab_gap_eV": 3.909, "highest_filled_state_shares": {"O": 0.95, "Si": 0.0, "Hf": 0.04, "Y": 0.0, "Sc": 0.0}, "lowest_empty_state_shares": {"O": 0.36, "Si": 0.02, "Hf": 0.05, "Y": 0.01, "Sc": 0.56}, "threshold_shift_V": -0.674, "largest_force_left_eV_per_angstrom": 0.06, "dopants": {"Sc": {"effective_coordination_number": 4.84, "oxygen_bond_angstrom": 2.074, "share_of_its_oxygens_on_Si": 0.46, "share_of_its_oxygens_on_Hf": 0.71}, "Y": {"effective_coordination_number": 4.65, "oxygen_bond_angstrom": 2.228, "share_of_its_oxygens_on_Si": 0.6, "share_of_its_oxygens_on_Hf": 0.5}}, "Si_O_Si_bridges": 38, "oxygens_on_one_Si": 21, "O_O_bonds": 0}, "structure_from_the_learned_potentials": {"cell_angstrom": [10.5, 10.5, 29.0], "elements": "O O Si O O O O Si O O O Si O O O Si O Si Si O O O O O O O Si O Si Si O O O Si O O Si O Si O Si O O O O Si O O Si O Si O O O O Si O O Si O O Si Si O O Si Si O Si Si O O O O Hf O O O O O O O O O Hf Hf O Hf Hf O O Hf O Hf O O O Hf O Hf Hf O O O O O O Hf Hf O O O Hf Hf O O Hf O Hf O O Hf O O O Hf O O O O Hf Hf O Hf O O O Hf O O O O Hf Hf O O Y O Sc O O Sc O Sc O O Sc O O O Y O Sc Sc", "tags": "10001001100001100100101100100110101011111001100111110011100001001111001122121112221222121112211211212121222122111212121122221221111222112111212111111111111111111111", "positions_angstrom": [[6.316, 9.041, 9.999], [10.329, 9.98, 5.578], [3.38, 1.358, 6.281], [6.757, 5.049, 8.474], [0.864, 9.45, 10.026], [6.169, 8.656, 5.777], [4.841, 9.188, 7.96], [2.159, 9.42, 11.033], [5.306, 5.653, 12.992], [3.032, 5.545, 5.352], [8.821, 7.913, 5.653], [7.364, 7.682, 6.321], [7.902, 3.769, 6.505], [8.59, 7.65, 10.288], [4.783, 0.727, 9.881], [0.332, 0.782, 6.396], [10.494, 8.426, 7.686], [4.818, 1.98, 8.771], [10.331, 9.633, 8.775], [9.469, 2.91, 8.502], [7.121, 3.296, 10.606], [4.723, 3.605, 9.102], [1.813, 8.196, 12.079], [6.393, 2.18, 8.335], [10.488, 4.592, 6.797], [1.016, 7.548, 5.387], [10.072, 3.768, 9.8], [3.54, 8.05, 6.015], [9.413, 3.357, 6.941], [1.186, 6.8, 12.606], [0.6, 0.828, 14.612], [0.295, 0.471, 7.999], [10.33, 2.925, 11.153], [10.304, 8.426, 6.056], [2.521, 0.353, 11.72], [1.853, 0.997, 5.96], [8.881, 6.348, 11.155], [1.027, 6.926, 17.213], [4.816, 4.843, 16.322], [6.521, 3.308, 13.34], [1.109, 2.166, 15.396], [9.912, 2.078, 6.074], [6.963, 6.157, 6.017], [1.785, 5.447, 12.034], [0.976, 4.446, 9.268], [3.625, 4.202, 6.118], [1.872, 6.428, 7.518], [9.263, 5.129, 10.201], [7.723, 8.588, 9.32], [3.566, 8.967, 10.27], [6.397, 3.64, 9.236], [1.251, 3.54, 14.475], [3.558, 1.579, 7.888], [3.666, 2.724, 5.429], [1.106, 6.731, 14.249], [4.859, 9.58, 9.521], [3.997, 3.14, 12.482], [4.324, 0.111, 5.814], [2.386, 6.914, 6.034], [5.187, 4.408, 6.486], [7.48, 7.823, 7.92], [2.249, 7.957, 17.738], [4.714, 9.126, 6.358], [2.556, 3.998, 7.342], [9.608, 8.772, 15.734], [6.628, 6.597, 13.121], [5.095, 4.065, 13.383], [4.575, 0.328, 14.044], [6.7, 4.818, 6.863], [1.29, 4.928, 7.754], [10.002, 6.801, 12.324], [8.76, 9.836, 9.158], [6.345, 5.607, 23.583], [1.095, 8.361, 21.823], [1.227, 5.343, 15.892], [1.087, 5.633, 21.631], [2.9, 8.743, 16.53], [3.041, 6.968, 18.812], [9.689, 5.498, 15.645], [4.599, 8.362, 21.811], [4.598, 0.387, 21.626], [6.346, 0.356, 23.579], [0.906, 4.372, 17.74], [2.843, 5.608, 23.577], [9.848, 9.48, 22.12], [8.094, 1.644, 23.216], [8.217, 4.352, 18.117], [8.094, 6.892, 23.213], [0.974, 5.633, 19.42], [8.116, 6.992, 17.455], [6.387, 1.675, 19.747], [4.595, 1.645, 23.21], [4.594, 3.111, 21.82], [0.92, 0.249, 19.489], [3.107, 5.075, 16.472], [9.845, 8.045, 23.648], [4.905, 9.5, 18.039], [8.049, 0.397, 19.459], [6.343, 8.048, 23.635], [6.309, 8.172, 17.436], [4.595, 6.897, 23.204], [4.438, 1.703, 18.006], [6.343, 2.798, 23.644], [2.781, 4.522, 19.909], [1.091, 3.108, 21.82], [9.842, 5.603, 23.583], [8.101, 8.357, 21.823], [9.704, 8.439, 18.004], [9.84, 4.227, 22.113], [9.842, 2.796, 23.641], [4.679, 4.334, 18.035], [1.417, 2.039, 18.738], [4.577, 5.741, 19.541], [2.842, 4.229, 22.113], [9.681, 9.54, 19.96], [2.848, 8.047, 23.634], [6.487, 3.11, 18.34], [9.848, 0.355, 23.592], [6.417, 9.956, 13.895], [6.107, 6.965, 19.167], [2.843, 2.797, 23.64], [2.848, 9.48, 22.109], [8.101, 0.382, 21.635], [4.596, 5.632, 21.628], [10.038, 4.33, 19.956], [1.093, 1.644, 23.212], [2.85, 0.356, 23.577], [8.066, 0.513, 14.352], [7.872, 9.434, 17.949], [6.003, 9.292, 15.72], [4.786, 0.316, 19.539], [6.345, 4.229, 22.114], [8.092, 3.104, 21.82], [1.092, 6.894, 23.212], [7.577, 6.446, 14.454], [4.455, 4.153, 14.837], [8.092, 5.632, 21.631], [9.883, 2.891, 18.365], [6.401, 8.187, 12.965], [2.876, 10.219, 19.99], [1.091, 0.386, 21.631], [6.411, 9.691, 20.093], [6.352, 9.48, 22.109], [9.517, 0.338, 15.771], [1.233, 8.854, 18.627], [5.602, 6.306, 16.444], [4.031, 0.051, 16.264], [10.229, 0.017, 17.634], [4.346, 1.109, 12.238], [8.07, 1.81, 17.831], [7.554, 5.972, 11.942], [7.7, 5.369, 16.287], [6.303, 3.885, 16.381], [9.521, 7.138, 14.588], [10.261, 2.367, 16.33], [2.5, 1.938, 16.181], [8.015, 5.907, 19.475], [9.864, 6.884, 19.395], [6.345, 0.716, 12.16], [9.708, 1.59, 19.847], [1.69, 3.402, 12.299], [6.325, 4.466, 19.958], [2.856, 3.118, 17.938], [7.57, 2.233, 12.194]]}, "structure_after_r2SCAN": {"cell_angstrom": [10.5, 10.5, 29.0], "elements": "O O Si O O O O Si O O O Si O O O Si O Si Si O O O O O O O Si O Si Si O O O Si O O Si O Si O Si O O O O Si O O Si O Si O O O O Si O O Si O O Si Si O O Si Si O Si Si O O O O Hf O O O O O O O O O Hf Hf O Hf Hf O O Hf O Hf O O O Hf O Hf Hf O O O O O O Hf Hf O O O Hf Hf O O Hf O Hf O O Hf O O O Hf O O O O Hf Hf O Hf O O O Hf O O O O Hf Hf O O Y O Sc O O Sc O Sc O O Sc O O O Y O Sc Sc", "tags": "10001001100001100100101100100110101011111001100111110011100001001111001122121112221222121112211211212121222122111212121122221221111222112111212111111111111111111111", "positions_angstrom": [[6.306, 9.062, 9.982], [10.329, 9.98, 5.578], [3.38, 1.358, 6.281], [6.757, 5.049, 8.474], [0.834, 9.373, 10.008], [6.169, 8.656, 5.777], [4.841, 9.188, 7.96], [2.097, 9.352, 11.039], [5.102, 5.573, 12.768], [3.032, 5.545, 5.352], [8.821, 7.913, 5.653], [7.364, 7.682, 6.321], [7.902, 3.769, 6.505], [8.577, 7.659, 10.248], [4.728, 0.718, 9.853], [0.332, 0.782, 6.396], [10.494, 8.426, 7.686], [4.817, 1.986, 8.771], [10.331, 9.633, 8.775], [9.469, 2.91, 8.502], [7.088, 3.24, 10.632], [4.723, 3.605, 9.102], [1.711, 8.156, 12.097], [6.39, 2.174, 8.334], [10.488, 4.592, 6.797], [1.016, 7.548, 5.387], [10.052, 3.772, 9.786], [3.54, 8.05, 6.015], [9.413, 3.357, 6.941], [1.03, 6.778, 12.618], [0.179, 0.683, 14.496], [0.295, 0.471, 7.999], [10.321, 2.905, 11.104], [10.304, 8.426, 6.056], [2.373, 0.306, 11.683], [1.853, 0.997, 5.96], [8.77, 6.329, 11.091], [0.613, 6.756, 17.102], [4.448, 4.738, 16.15], [6.287, 3.244, 13.31], [0.718, 2.013, 15.259], [9.912, 2.078, 6.074], [6.963, 6.157, 6.017], [1.665, 5.446, 12.045], [0.952, 4.469, 9.262], [3.625, 4.202, 6.118], [1.872, 6.428, 7.518], [9.203, 5.109, 10.165], [7.71, 8.615, 9.304], [3.549, 8.953, 10.305], [6.397, 3.632, 9.258], [0.895, 3.407, 14.375], [3.558, 1.579, 7.888], [3.666, 2.724, 5.429], [0.844, 6.684, 14.242], [4.833, 9.572, 9.526], [3.838, 3.09, 12.292], [4.324, 0.111, 5.814], [2.386, 6.914, 6.034], [5.187, 4.408, 6.486], [7.48, 7.823, 7.92], [1.844, 7.784, 17.61], [4.714, 9.126, 6.358], [2.556, 3.998, 7.342], [9.217, 8.663, 15.617], [6.387, 6.552, 12.946], [4.875, 4.017, 13.23], [4.303, 0.257, 13.947], [6.7, 4.818, 6.863], [1.29, 4.928, 7.754], [9.855, 6.768, 12.281], [8.755, 9.853, 9.136], [5.93, 5.41, 23.417], [0.68, 8.164, 21.656], [0.863, 5.183, 15.774], [0.672, 5.436, 21.465], [2.464, 8.584, 16.393], [2.658, 6.793, 18.659], [9.332, 5.36, 15.472], [4.184, 8.166, 21.645], [4.183, 0.19, 21.46], [5.93, 0.16, 23.412], [0.549, 4.206, 17.6], [2.428, 5.411, 23.411], [9.433, 9.284, 21.954], [7.678, 1.446, 23.05], [7.818, 4.182, 17.945], [7.679, 6.695, 23.047], [0.572, 5.467, 19.277], [7.743, 6.833, 17.317], [5.997, 1.499, 19.547], [4.18, 1.448, 23.043], [4.179, 2.914, 21.654], [0.527, 0.076, 19.342], [2.749, 4.988, 16.289], [9.43, 7.848, 23.482], [4.49, 9.325, 17.866], [7.648, 0.226, 19.302], [5.928, 7.851, 23.469], [5.933, 8.02, 17.31], [4.18, 6.7, 23.038], [4.037, 1.533, 17.845], [5.928, 2.601, 23.478], [2.389, 4.332, 19.736], [0.676, 2.911, 21.654], [9.427, 5.406, 23.417], [7.686, 8.16, 21.656], [9.317, 8.266, 17.874], [9.425, 4.03, 21.947], [9.427, 2.599, 23.474], [4.294, 4.18, 17.843], [1.019, 1.865, 18.59], [4.182, 5.548, 19.383], [2.426, 4.032, 21.947], [9.267, 9.36, 19.798], [2.433, 7.85, 23.468], [6.092, 2.942, 18.147], [9.433, 0.158, 23.426], [6.105, 9.848, 13.812], [5.717, 6.769, 19.011], [2.427, 2.6, 23.474], [2.433, 9.283, 21.943], [7.686, 0.185, 21.469], [4.181, 5.435, 21.461], [9.635, 4.157, 19.792], [0.678, 1.447, 23.046], [2.434, 0.159, 23.411], [7.713, 0.484, 14.238], [7.499, 9.294, 17.773], [5.655, 9.128, 15.586], [4.384, 0.135, 19.368], [5.93, 4.032, 21.948], [7.676, 2.907, 21.654], [0.677, 6.697, 23.046], [7.267, 6.391, 14.312], [4.11, 4.136, 14.622], [7.677, 5.435, 21.465], [9.499, 2.73, 18.232], [6.097, 8.128, 12.793], [2.478, 10.054, 19.814], [0.675, 0.188, 21.465], [6.003, 9.501, 19.91], [5.936, 9.283, 21.943], [9.104, 0.233, 15.716], [0.833, 8.654, 18.527], [5.246, 6.192, 16.291], [3.617, -0.126, 16.1], [9.89, -0.141, 17.515], [4.168, 1.072, 12.142], [7.706, 1.624, 17.626], [7.389, 5.988, 11.794], [7.346, 5.234, 16.118], [5.921, 3.76, 16.198], [9.226, 7.046, 14.477], [9.884, 2.246, 16.196], [2.113, 1.781, 16.031], [7.61, 5.728, 19.321], [9.455, 6.696, 19.256], [6.127, 0.635, 12.09], [9.299, 1.421, 19.697], [1.58, 3.401, 12.272], [5.908, 4.266, 19.783], [2.468, 2.943, 17.813], [7.374, 2.098, 12.268]]}, "run_times": ["melt and quench of 2 cells with the learned potential PET-MAD, 64 runs (164 atoms): 3,015 to 5,520 s each on 4 vCPUs (AMD EPYC, Intel Xeon).", "r²SCAN relaxation, 128 runs (164 atoms): 101 to 997 s each on 16 vCPUs (AMD EPYC, Intel Xeon).", "HSE06 single point, 4 runs (164 atoms): 421 to 898 s each on 16 vCPUs (AMD EPYC, Intel Xeon)."]}